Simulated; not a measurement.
{"formula": "Y2MgRh2", "space_group": "Immm", "property": "Bader charges", "method": {"name": "r²SCAN, with Bader's analysis of the density", "program": "our DFT code", "known_error": "In our tests on over 100 crystals, our DFT code's and VASP's mean charges of an element differed by 0.01 e in the median, and by about 0.3 e at most, in perchlorates, where our DFT code's match a calculation with all the electrons."}, "notes": ["A Bader charge is not an oxidation state: in a salt it's usually smaller, and in an alloy it also counts how the atoms share the space.", "Our own script averages the atoms' charges, and gives any maximum of the density on a bond between two like atoms of a non-metal or metalloid to those atoms.", "Electrons between the atoms, as in an electride, count as an atom's unless the density has a maximum there."], "values": {"mean_charges_e": {"Y": 1.58, "Mg": 1.39, "Rh": -2.28}, "mean_basin_volumes_Å3": {"Y": 16.4, "Mg": 7.4, "Rh": 31.9}}, "structure": {"cell": {"a": 4.214, "b": 5.957, "c": 8.29}, "sites": [["Y", "4i", 0, 0, 0.2977], ["Mg", "2b", 0, 0.5, 0.5], ["Rh", "4g", 0, 0.2704, 0]], "relaxed_in": "r²SCAN", "starting_structure": "a calculated one from the Alexandria database"}, "ground_state": {"method": "r²SCAN", "program": "our DFT code", "energy_above_hull_meV_per_atom": 2, "magnetic_order": "none"}, "run_times": {"this_property": ["Our DFT code, r²SCAN single point with Bader charges (5 atoms, 864 k-points): 18 s on 4 vCPUs (AMD EPYC)."]}}